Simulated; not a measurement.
{"formula": "RbAuO2", "space_group": "Cmcm", "property": "elastic stiffness", "method": {"name": "r²SCAN, from the stresses under strains of about 1% with the atoms relaxed, at 0 K", "program": "dft", "known_error": "In our tests of r²SCAN on semiconductors and insulators without moments, the bulk modulus was typically 6% from the measured one (167 crystals), and the shear modulus 4%, mostly too high (57)."}, "notes": ["The constants are the independent ones, in Voigt's notation, with x along a and y in the plane of a and b.", "The first three moduli are a polycrystal's, as Hill's means of Reuss's and Voigt's bounds, and they give the sound speeds and the Debye temperature. The hydrostatic bulk modulus is a single crystal's, in the limit of zero pressure. The minimum conductivity is Cahill's estimate of what vibrations alone would carry in the same solid fully disordered, at high temperature, and isn't the crystal's.", "An elastically stable crystal can still have unstable vibrations.", "The values leave out spin–orbit coupling.", "The remaining notes are on the crystal's structure and ground state.", "In our tests on compounds of Rh, Ir, Pd, Pt or Au with oxygen or a halogen, the gap in r²SCAN was typically 30 to 50% narrower than HSE06's, which may itself be too wide."], "caution": "Some of these results are doubtful; see the notes after them.", "structure": {"cell": {"a": 4.674, "b": 12.279, "c": 6.034}, "sites": [["Rb", "4c", 0, 0.2, 0.25], ["Au", "4c", 0, 0.4975, 0.25], ["O", "8f", 0, 0.3921, -0.0048]], "relaxed_in": "r²SCAN", "starting_structure": "a measured one from the Crystallography Open Database"}, "values": {"bulk_modulus_GPa": 32.4, "shear_modulus_GPa": 14.2, "young_modulus_GPa": 37.2, "poisson_ratio": 0.31, "elastically_stable": true, "elastic_constants_GPa": {"C11": 20.0, "C12": 23.5, "C13": 15.6, "C22": 70.2, "C23": 31.8, "C33": 176, "C44": 17.8, "C55": 6.6, "C66": 7.0}, "density_g_per_cm3": 6.03, "hydrostatic_bulk_modulus_GPa": 19.5, "bulk_modulus_bounds_GPa": [19.5, 45.3], "shear_modulus_bounds_GPa": [9.1, 19.3], "universal_anisotropy_index": 6.9, "bulk_over_shear_modulus": 2.28, "young_moduli_along_x_y_z_GPa": [12.0, 41.5, 160], "linear_compressibilities_along_x_y_z_per_TPa": [54.1, -4.65, 1.72], "longitudinal_sound_speed_km_per_s": 2.92, "transverse_sound_speed_km_per_s": 1.54, "mean_sound_speed_km_per_s": 1.72, "debye_temperature_K": 183, "minimum_lattice_thermal_conductivity_W_per_m_K": 0.43}, "measured": ["Measured: density 6.2 g/cm³ (KCuO2 type, X-ray diffraction)."], "ground_state": {"method": "r²SCAN", "program": "dft", "energy_above_hull_meV_per_atom": 0, "magnetic_order": "none"}, "notes_on_the_results": {"notes": ["The crystal is so anisotropic that its polycrystal's moduli are only a rough guide."]}, "run_times": {"this_property": ["r²SCAN relaxation in a fixed cell for the elastic constants, 6 runs (8 atoms, 120 k-points): from 9 s (3 steps) to 13 s (4 steps) on 16 vCPUs (AMD EPYC), summing to 61 s.", "r²SCAN relaxation in a fixed cell for the elastic constants (8 atoms, 120 k-points, 1 step): 14 s on 4 vCPUs (AMD EPYC).", "Together these used 17 vCPU-minutes."]}}